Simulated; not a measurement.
{"material": "perovskite LaAlO₃, as a (111) film at −2% biaxial strain", "wanted": "its permittivity, soft modes and gap, as a capacitor's dielectric", "series": ["perovskite LaAlO₃, as a (hkl) film at −2% biaxial strain: the film's plane changes", "perovskite LaAlO₃, as a (111) film under biaxial strain: the strain changes", "perovskite LaMO₃, as a (111) film at −2% biaxial strain: M changes"], "method": "Plane-wave PAW DFT in VASP 6.6.1 (a patched build, r10), at 0 K and without spin, in a neutral periodic cell, La₄Al₄O₁₂. It has a cutoff of 600 eV, mostly the GW potentials, a correction for Pulay stress, and 16 k-points, moved a quarter of a step off Γ. The learned potential PET-MAD searched for distortions from 33 shaken starts, and PBEsol relaxed its lowest minimum. Each functional relaxed the atoms and the lattice itself, and went on downhill wherever a vibration at Γ was unstable, alone or with a strain, whose stiffness was taken from the learned potential. So only distortions with this cell's period were tried. The film is a bulk cell with no surfaces, which can stretch and shear out of its plane. Its strain is counted from the stress-free cell's lattice in the same functional, made cubic at its own volume, and is positive in tension. Force constants are by central differences: along all 57 directions in PBEsol, and along the soft and polar ones (8 in r²SCAN+rVV10 and 8 in the LDA) in the others, with PBEsol's between the rest. Optical permittivities and Born charges are by perturbation theory, which VASP doesn't have for meta-GGAs. So each permittivity that is labelled r²SCAN+rVV10 has that functional's structure and forces, but PBEsol's optical part and Born charges on that structure. For fields of 1 MV/cm, the atoms are relaxed at fixed strain under the field's forces on their zero-field Born charges, with the symmetry that the field leaves. Gaps are on a finer mesh through Γ. A hybrid's is for the r²SCAN+rVV10 structure, as PBEsol's gap there plus the hybrid's change from it on a coarse mesh. The dielectric-dependent hybrid is PBE0 with its share of exact exchange set to 1 over PBEsol's mean optical permittivity there.", "definitions": "Permittivities are relative and at fixed strain, for one domain with classical ions at 0 K, and have no part from moving walls, hopping defects or carriers. a, b and c are the conventional axes of the ideal perovskite structure, as this cell deforms them. Where it shears them, values along a, b and c are along the three perpendicular directions that lie nearest to them. A mean is a third of the trace. A numerical range is for every force constant being 0.1 eV/Å² stiffer or softer, and a permittivity is given as over a value where a direction that carries a dipole is too flat to resolve. The permittivity between two fields is the change in electric displacement over the change in field, each applied to the relaxed cell. An axis's soft mode is the lowest transverse vibration that gives at least a tenth of the ions' permittivity along it, or else the one that gives most. Where several give about a tenth, a slight change in the forces can change which that is. Even with no strain, a film's plane can split equal vibrations, and so their share. A negative frequency is an imaginary one. A polar distortion is one that allows a polarisation which the ions on their ideal sites wouldn't, and may be only a dopant's off-centring. Shifts are from the nearest ideal sites, less the anions' mean shift. Their polarisation has no part from the electrons, and includes that of the atoms that move around a dopant or vacancy, which isn't ferroelectricity. Space groups hold within 0.012 Å, and coordinations are Hoppe's effective ones. A cell's framework is the bonds of the cations on Al's sites, up to 1.3 times each one's mean length. The cell counts as its phase while it keeps most of the ideal framework's bonds, gains few others, and keeps roughly its shape, so it may be tilted, distorted, or rebuilt around a dopant.", "known_errors": ["Against measurements, where the first method is judged by marks that were set beforehand. In these checks alone, a cell with any polar distortion counts as having a 1/ε of 0, since none of the measured crystals is ferroelectric.", "1/ε of zirconates, hafnates, scandates and like perovskites at room temperature, in r²SCAN+rVV10, PBEsol and the LDA: 22 values are off by a mean 10%, 13% and 11%, or with signs −2.5%, −8% and −2.3% (mark 20%). That passes.", "1/ε between undoped oxides or their axes, in r²SCAN+rVV10, PBEsol and the LDA: 20 changes are off by 23%, 24% and 26% of their mean size (mark 50%); the sign is right in 20, 20 and 20 of 20 (mark 80%). That passes. Scored again afterwards, with each polar cell's own permittivity: 20 changes are off by 24%, 26% and 26% of their mean size; the sign is right in 20, 19 and 20 of 20.", "Anatase's soft mode under strain, with no measurement on strained rutile, in r²SCAN+rVV10, PBEsol and the LDA: 3 changes are off by 113%, 121% and 62% of their mean size (mark 50%); the sign is right in 3, 3 and 3 of 3 (mark 100%). That misses.", "The permittivity in a field has no check against measurements for such oxides.", "Undoped oxides' soft modes at room temperature, in r²SCAN+rVV10, PBEsol and the LDA: 11 values are off by a mean 17%, 27% and 15%, or with signs −14%, −27% and −9% (mark 15%). That misses.", "Lattice constants from rutile to RuO₂, IrO₂ and SnO₂, in r²SCAN+rVV10, PBEsol and the LDA: 6 changes are off by 10%, 17% and 16% of their mean size (mark 20%); the sign is right in 6, 6 and 6 of 6 (mark 100%). That passes.", "Undoped oxides' lattice constants at room temperature, in r²SCAN+rVV10, PBEsol and the LDA: 12 values are off by a mean 0.2%, 0.3% and 1.2%, or with signs −0.2%, −0.3% and −1.2% (mark 0.5%). That passes.", "Undoped oxides' optical permittivity, which for the first method is PBEsol's on its structure, in r²SCAN+rVV10, PBEsol and the LDA: 7 values are off by a mean 15%, 16% and 15%, or with signs 15%, 16% and 15% (mark 10%). That misses.", "Undoped oxides' gaps, mostly optical ones, in HSE06, the dielectric-dependent hybrid, r²SCAN+rVV10, PBEsol and the LDA: 18 values are off by a mean 8%, 6%, 29%, 42% and 40%, or with signs −2.6%, 3.0%, −29%, −42% and −40% (mark 10%); 11 changes are off by 38%, 20%, 38%, 48% and 43% of their mean size (mark 50%); the sign is right in 10, 11, 10, 9 and 10 of 11 (mark 80%). That passes.", "A ferroelectric cell's permittivity is that of one frozen domain. So a dopant or strain that makes it more polar can lower it here, and yet raise it at room temperature, by bringing the Curie point nearer. No such permittivity has a check against measurements.", "A finer k-mesh moved a soft mode's force constant by up to 0.1 eV/Å² in rutile, anatase and SrTiO₃, which is about 3% of a permittivity of 100, and 30% of one of 1,000. Equivalent axes can differ by as much. Four cases were repeated whole on finer meshes, which moved their gaps by under 1%.", "In the first 63 repeats in Quantum ESPRESSO, with other potentials, PBEsol's 1/ε differed by a median 3%. Soft crystals differed more: KTaO₃'s permittivity was about 330 here and 2,500 there, and BaO's 109 and 75.", "The learned potential slightly favours polar forms. Of the first 135 cells that were searched again from another seed, two ended lower, by 1 and 4 meV per formula unit. "], "doubts": ["Some of these results are doubtful; see the notes after them."], "static_permittivity_normal_to_the_film": {"r²SCAN+rVV10": 25.3, "PBEsol": 25.1, "LDA": 24.1}, "static_permittivity_along_a_b_c": {"r²SCAN+rVV10": [23.3, 23.3, 23.3], "PBEsol": [23.7, 23.6, 23.7], "LDA": [22.6, 22.6, 22.6]}, "mean_static_permittivity": {"r²SCAN+rVV10": 23.3, "PBEsol": 23.7, "LDA": 22.6}, "principal_static_permittivities": {"r²SCAN+rVV10": [21.8, 22.7, 25.3], "PBEsol": [22.0, 23.9, 25.2], "LDA": [21.1, 22.5, 24.2]}, "optical_permittivity_along_a_b_c": {"PBEsol on the r²SCAN+rVV10 structure": [4.83, 4.8, 4.83], "PBEsol": [4.8, 4.74, 4.8], "LDA": [4.78, 4.73, 4.78]}, "normal to the film": {"static_permittivity's_numerical_range": {"r²SCAN+rVV10": [25.0, 25.6], "PBEsol": [24.8, 25.4], "LDA": [23.9, 24.4]}, "permittivity_between_fields_of_±1_MV_per_cm": {"r²SCAN+rVV10": 25.3, "PBEsol": 25.1, "LDA": 24.2}, "polarisation_gained_in_each_field_uC_per_cm2": {"r²SCAN+rVV10": [2.15, 2.15], "PBEsol": [2.14, 2.14], "LDA": [2.05, 2.05]}, "energy_stored_in_each_field_J_per_cm3": {"r²SCAN+rVV10": [1.07, 1.07], "PBEsol": [1.07, 1.07], "LDA": [1.03, 1.03]}}, "soft_mode_along_a_b_c_per_cm": {"r²SCAN+rVV10": [180, 180, 180], "PBEsol": [179, 179, 179], "LDA": [185, 185, 185]}, "its_share_of_the_ions'_permittivity": {"r²SCAN+rVV10": [0.23, 0.4, 0.23], "PBEsol": [0.16, 0.5, 0.16], "LDA": [0.19, 0.46, 0.19]}, "the_cell's_lowest_and_highest_optical_vibration_per_cm": {"PBEsol": [42, 786]}, "gap_eV": {"r²SCAN+rVV10": 4.16, "PBEsol": 3.68, "LDA": 3.64, "HSE06": 5.13, "dielectric-dependent hybrid": 5.51}, "dielectric-dependent_hybrid's_share_of_exact_exchange": 0.208, "space_group": {"r²SCAN+rVV10": "C2/m", "PBEsol": "C2/m", "LDA": "C2/m"}, "a_b_c_A": {"r²SCAN+rVV10": [3.746, 3.738, 3.747], "PBEsol": [3.748, 3.733, 3.749], "LDA": [3.717, 3.704, 3.718]}, "angles_deg": {"r²SCAN+rVV10": [88.9, 88.8, 88.9], "PBEsol": [88.9, 88.6, 88.9], "LDA": [88.8, 88.6, 88.9]}, "volume_per_formula_unit_A3": {"r²SCAN+rVV10": 52.42, "PBEsol": 52.43, "LDA": 51.16}, "mean_polar_shift_of_Al_along_a_b_c_A": {"r²SCAN+rVV10": [0.0, 0.0, 0.0], "PBEsol": [0.0, 0.0, 0.0], "LDA": [0.0, 0.0, 0.0]}, "mean_angle_at_the_anions_that_join_octahedra_deg": {"r²SCAN+rVV10": 172.0, "PBEsol": 168.9, "LDA": 170.2}, "as_a_film": {"normal_along_a_b_c": [0.58, 0.58, 0.58], "mean_stress_in_the_plane_GPa": {"r²SCAN+rVV10": -10.4, "PBEsol": -9.4, "LDA": -10.1}, "energy_over_the_stress-free_cell_meV_per_formula_unit": {"r²SCAN+rVV10": 66.1, "PBEsol": 59.0, "LDA": 62.3}}, "what_explains_them_in_r²SCAN+rVV10": {"by_element": {"La": {"mean_bond_A": 2.627, "shortest_bond_A": 2.512, "coordination": 11.5, "largest_shift_A": 0.01, "mean_PBEsol_born_charge_along_a_b_c_e": [4.49, 4.41, 4.49]}, "Al": {"mean_bond_A": 1.876, "shortest_bond_A": 1.871, "coordination": 6.0, "largest_shift_A": 0.0, "mean_PBEsol_born_charge_along_a_b_c_e": [2.89, 2.9, 2.89]}, "O": {"largest_shift_A": 0.16, "mean_PBEsol_born_charge_along_a_b_c_e": [-2.46, -2.44, -2.46]}}, "framework's_bonds": {"ideal": 24, "lost": 0, "new": 0}, "valence_edge": {"over_the_mean_potential_at_the_oxygen_cores_eV": 121.94, "elements'_shares": {"O": 0.95}}, "conduction_edge": {"over_the_mean_potential_at_the_oxygen_cores_eV": 126.1, "elements'_shares": {"La": 0.88, "O": 0.12}}}, "changes": {"from": "perovskite LaAlO₃, as a (111) film at 0% biaxial strain", "1000 over the static permittivity normal to the film": {"r²SCAN+rVV10": 0.4, "PBEsol": 0.5, "LDA": 0.4, "methods_agree_on_the_sign": "too close to tell"}, "1000 over the mean static permittivity": {"r²SCAN+rVV10": 5.0, "PBEsol": 5.0, "LDA": 5.0, "methods_agree_on_the_sign": "yes"}, "the permittivity between fields of ±1 MV/cm normal to the film": {"r²SCAN+rVV10": -0.3, "PBEsol": -0.3, "LDA": -0.2, "methods_agree_on_the_sign": "too close to tell"}, "the gap, in eV": {"r²SCAN+rVV10": -0.03, "PBEsol": -0.05, "LDA": -0.08, "HSE06": -0.02, "dielectric-dependent hybrid": -0.02, "methods_agree_on_the_sign": "too close to tell"}}, "wholly_in_r²SCAN+rVV10": {"method": "The same structure and force constants, with r²SCAN+rVV10's own optical permittivity and Born charges, from finite fields on a k-mesh of their own. In tests in PBEsol, such meshes made the optical permittivity 2 to 3% too low.", "static_permittivity_along_a_b_c": [22.7, 22.7, 22.7], "optical_permittivity_along_a_b_c": [4.43, 4.39, 4.43]}, "r²SCAN+rVV10_structure": {"cell_A": [[3.786, 3.769, 0.082], [3.705, -3.705, 0.0], [-0.081, -0.064, -7.492]], "fractional_positions": {"La": "0.0005 0.9992 0.5001; 0.9995 0.0008 0.9999; 0.4995 0.5008 0.4999; 0.5005 0.4992 0.0001", "Al": "0.0000 0.5000 0.7500; 0.0000 0.5000 0.2500; 0.5000 0.0000 0.7500; 0.5000 0.0000 0.2500", "O": "0.0147 0.4847 0.5000; 0.9853 0.5153 0.0000; 0.2344 0.2344 0.7651; 0.4853 0.0153 0.5000; 0.2656 0.2656 0.2349; 0.5147 0.9847 0.0000; 0.2655 0.7345 0.7491; 0.2345 0.7655 0.2509; 0.7345 0.2655 0.7509; 0.7656 0.7656 0.7349; 0.7655 0.2345 0.2491; 0.7344 0.7344 0.2651"}}, "notes_on_the_results": {"doubts": ["In r²SCAN+rVV10 a vibration is so flat that the space group, and the directions of any tilts or polarisation, aren't settled."]}, "run_times": ["a search with the learned potential PET-MAD, 2 runs (20 atoms): 49 to 97 s each on 16 vCPUs (AMD EPYC).", "PBEsol relaxation in VASP, 6 runs (20 atoms): 97 to 382 s each on 16 vCPUs (AMD EPYC, Intel Xeon).", "PBEsol forces on displaced atoms in VASP, 5 runs (20 atoms): 561 to 889 s each on 16 vCPUs (AMD EPYC, Intel Xeon).", "r²SCAN+rVV10 relaxation in VASP, 2 runs (20 atoms): 671 to 1,213 s each on 16 vCPUs (AMD EPYC).", "PBEsol permittivity and Born charges by perturbation theory in VASP, 3 runs (20 atoms): 385 to 805 s each on 16 vCPUs (AMD EPYC, Intel Xeon).", "r²SCAN+rVV10 forces on displaced atoms in VASP, 5 runs (20 atoms): 476 to 751 s each on 16 vCPUs (AMD EPYC).", "r²SCAN+rVV10 relaxation under constant forces in VASP, 2 runs (20 atoms): 1,034 to 1,215 s each on 16 vCPUs (AMD EPYC).", "r²SCAN+rVV10 levels on a fine mesh in VASP (20 atoms): 193 s on 16 vCPUs (AMD EPYC).", "PBEsol relaxation under constant forces in VASP (20 atoms): 107 s on 16 vCPUs (AMD EPYC).", "PBEsol levels on a fine mesh in VASP, 3 runs (20 atoms): 130 to 145 s each on 16 vCPUs (AMD EPYC).", "LDA relaxation in VASP, 2 runs (20 atoms): 142 to 229 s each on 16 vCPUs (AMD EPYC).", "LDA forces on displaced atoms in VASP, 2 runs (20 atoms): 360 to 420 s each on 16 vCPUs (AMD EPYC).", "LDA permittivity and Born charges by perturbation theory in VASP (20 atoms): 265 s on 16 vCPUs (Intel Xeon).", "LDA relaxation under constant forces in VASP (20 atoms): 140 s on 16 vCPUs (AMD EPYC).", "LDA levels on a fine mesh in VASP (20 atoms): 89 s on 16 vCPUs (Intel Xeon).", "HSE06 single point in VASP, 2 runs (20 atoms): 255 to 316 s each on 32 vCPUs (AMD EPYC).", "dielectric-dependent hybrid single point in VASP (20 atoms): 237 s on 32 vCPUs (AMD EPYC).", "r²SCAN+rVV10 permittivity and Born charges in finite fields in VASP (20 atoms): 1,606 s on 32 vCPUs (AMD EPYC)."]}